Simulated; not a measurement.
{"formula": "Nb2Ru3Sn", "space_group": "Cmmm", "property": "plasma frequency and Fermi velocity", "method": {"name": "r²SCAN", "program": "The DFT code and BoltzTraP2 26.3.1", "known_error": "In our tests on 28 metals, its plasma frequencies missed the measured ones by 13% in the median and were mostly too high, most of all in the magnets Fe and FeSn, at 1.7 and 2.6 times the measured."}, "notes": ["BoltzTraP2 interpolated the bands from 860 irreducible k-points. The sums over the Fermi surface are at 300 K, without spin–orbit coupling. The plasma frequency is Drude's, unscreened. All electrons are taken to have one mean free path λ, which isn't calculated. Correlations that make electrons heavier are left out."], "values": {"plasma_frequency_eV": 4.02, "rms_fermi_velocity_1e5_m_per_s": 3.36, "resistivity_times_mean_free_path_1e-16_ohm_m2": 10.8, "lowest_plasma_frequency_eV": 2.42, "highest_plasma_frequency_eV": 5.22, "resistivity_times_mean_free_path_along_best_axis_1e-16_ohm_m2": 6.26, "resistivity_times_mean_free_path_along_worst_axis_1e-16_ohm_m2": 29.1}, "structure": {"cell": {"a": 4.359, "b": 13.069, "c": 3.369}, "sites": [["Nb", "4i", 0, 0.3321, 0], ["Ru", "2c", 0.5, 0, 0.5], ["Ru", "4j", 0, 0.1696, 0.5], ["Sn", "2a", 0, 0, 0]], "relaxed_in": "r²SCAN", "starting_structure": "a calculated one from the Alexandria database"}, "ground_state": {"method": "r²SCAN", "program": "dft", "energy_above_hull_meV_per_atom": 116, "magnetic_order": "none"}, "notes_on_the_results": {"notes": ["The plasma frequency is 5.22 eV along c, 3.93 along a and 2.42 along b, with a root mean square of 4.02. On their own k-mesh, these sums have 0.88 states per eV and atom at the Fermi level.", "The resistivity times λ is 6.26 × 10⁻¹⁶ Ω m² along c, 11.9 along a and 29.1 along b, with a harmonic mean of 10.8."]}, "run_times": {"this_property": ["r²SCAN single point with band energies, 3 runs (6 atoms, 432 k-points): from 10 s (bands at 136 k-points) to 21 s (bands at 320 k-points) on 4 vCPUs (AMD EPYC), summing to 47 s.", "r²SCAN single point with band energies, 2 runs (6 atoms, 432 k-points): 6 s (bands at 342 k-points) and 10 s (bands at 860 k-points) on 16 vCPUs (AMD EPYC).", "BoltzTraP2, band interpolation and Boltzmann transport, 3 runs (6 atoms): from 4 s (6 bands, 136 irreducible k-points) to 11 s (7 bands, 860 irreducible k-points) on 4 vCPUs (Intel Xeon), summing to 19 s.", "Together these used 8.7 vCPU-minutes."]}}